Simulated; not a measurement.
{"formula": "Sc2WFe3", "space_group": "P6_3/mmc", "property": "magnetic moments under pressure", "method": {"name": "r²SCAN, from cells of slightly less and more volume with the shape and atoms relaxed, at 0 K", "program": "dft", "known_error": "In our tests of r²SCAN on three strongly magnetic metals, the net moment's fall with pressure was within 12% of the measured one in two of them, but three times too small in YFe₂, and in 29 crystals whose d ln m/d ln V was 1 or more, another meta-GGA found no magnetic order in half, and typically differed by a factor of two in the rest."}, "notes": ["The values leave out spin–orbit coupling.", "The remaining notes are on the crystal's structure and ground state.", "r²SCAN puts the magnetic metals Cr, Fe and Co too low in energy beside many of their compounds, so one that has been made can seem unstable, most of all where that element is among its competing phases.", "r²SCAN can give a metal moments that are too large, or that the real one lacks, and can choose the wrong order."], "values": {"log_moment_slope_with_log_volume": 1.57, "hydrostatic_bulk_modulus_GPa": 124}, "structure": {"cell": {"a": 5.118, "c": 8.109}, "sites": [["Sc", "4f", "1/3", "2/3", 0.0611], ["W", "2a", 0, 0, 0], ["Fe", "6h", 0.8278, 0.6556, 0.25]], "relaxed_in": "r²SCAN", "starting_structure": "a calculated one from the Alexandria database"}, "ground_state": {"method": "r²SCAN", "program": "dft", "energy_above_hull_meV_per_atom": 102, "magnetic_order": "antiferromagnetic"}, "notes_on_the_results": {"notes": ["With 2% less and more volume (steps of 0.02 in ln V), and the shape and atoms relaxed, in the same magnetic order, the pressure changes by +2.57 and −2.37 GPa, which is a bulk modulus of 124 GPa. Each 1% of volume changes a by 0.34% and c by 0.32%.", "The integral of the spin density's size, which is 1.44 μB per atom, changes by −3.23% when squeezed and by +3.05% when stretched, so d ln m/d ln V is 1.57."]}, "run_times": {"this_property": ["r²SCAN relaxation in a fixed cell, 7 runs (12 atoms, 600 k-points, spin-polarised): from 23 s (2 steps) to 72 s (3 steps) on 16 vCPUs, summing to 4.0 min."]}}